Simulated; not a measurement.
{"formula": "Sr2Pd4AsP3", "space_group": "P-4m2", "property": "relaxed structure and formation energy", "method": {"name": "r²SCAN", "program": "dft", "known_error": "On compounds other than oxides and halides in our tests, it missed measured formation enthalpies by 0.06 eV per atom and volumes by 1.6% on average. Its competing phases and elements may have used any of our builds. Put on one zero, their energies agreed within 0.13 meV per atom in nine of ten, but about one magnetic run in fifty ended in another state."}, "notes": ["A learned potential took the relaxation's first steps, and DFT finished it. No distortion of lower symmetry was looked for, except any that an order of spins or orbitals brings, so the crystal may be unstable against one.", "The hull is built from a list of measured and predicted phases of these elements, in the same method. Most of those were relaxed by a learned potential and then loosely by DFT, which in a few left the potential's cell as it was.", "In our tests the cohesive energies of 22 transition metals missed by 0.4 eV per atom on average, and a compound carries its elements' errors in proportion.", "The states at the Fermi level are averaged over about 0.1 eV.", "A label such as Pd1 counts that element's sites, in the structure's order.", "Our list of phases has no other structure of this formula, so none was compared."], "values": {"formation_energy_eV_per_atom": -0.837, "energy_above_hull_meV_per_atom": 60, "cohesive_energy_eV_per_atom": 4.14, "band_gap_eV": 0.0, "states_at_fermi_level_per_eV_per_atom": 0.48, "unenhanced_sommerfeld_coefficient_mJ_per_K2_per_mol_of_atoms": 1.12, "density_g_per_cm3": 6.87, "volume_Å3_per_atom": 18.57, "magnetic_order": "none", "dimensions_of_bonding": 3, "is_polar": false, "nearest_neighbours_Å": {"Pd–P": 2.42, "Pd–As": 2.5, "Sr–As": 3.27}, "neighbours": {"Sr": "2 As at 3.27 Å, 6 P (2 at 3.27 and 4 at 3.30 Å) and 8 Pd (4 at 3.29 and 4 at 3.31 Å) [1 more P at 3.72 Å]", "Pd1 and Pd2": "4 P at 2.51 Å and 4 Pd at 3.07 Å [PdP₄ tetrahedron, angles 105 to 120°]", "Pd3": "3 P (1 at 2.42 and 2 at 2.50 Å) and 2 As at 2.50 Å [distorted PdP₃As₂ square pyramid]", "As": "4 Pd at 2.50 Å and 4 Sr at 3.27 Å", "P1": "4 Pd at 2.50 Å and 4 Sr at 3.27 Å", "P2": "5 Pd (1 at 2.42 and 4 at 2.51 Å) and 4 Sr at 3.30 Å"}, "lowest_mixture_of_other_formulas": [{"formula": "Sr2Pd4P3", "space_group": "I-4m2", "share_of_atoms": 0.45, "formation_energy_eV_per_atom": -0.967, "structure_is_by_analogy": true}, {"formula": "Sr2Pd3As3", "space_group": "Immm", "share_of_atoms": 0.267, "formation_energy_eV_per_atom": -0.951, "structure_is_by_analogy": true}, {"formula": "PdP2", "space_group": "C2/c", "share_of_atoms": 0.15, "formation_energy_eV_per_atom": -0.497, "structure_is_from": "the Materials Project"}, {"formula": "Sr2Pd3P3", "space_group": "Immm", "share_of_atoms": 0.133, "formation_energy_eV_per_atom": -1.006, "structure_is_from": "the Materials Project"}], "energy_above_that_mixture_meV_per_atom": 60}, "structure": {"cell": {"a": 4.348, "c": 9.824}, "sites": [["Sr", "2g", 0, 0.5, 0.2507], ["Pd", "1a", 0, 0, 0], ["Pd", "1b", 0.5, 0.5, 0], ["Pd", "2g", 0, 0.5, 0.6253], ["As", "1c", 0.5, 0.5, 0.5], ["P", "1d", 0, 0, 0.5], ["P", "2g", 0, 0.5, 0.8718]], "relaxed_in": "r²SCAN", "before_relaxation": {"source": "a calculated one from the Alexandria database", "space_group": "P-4m2", "cell": {"a": 4.361, "c": 9.916}, "sites": [["Sr", "2g", 0, 0.5, 0.2493], ["Pd", "1a", 0, 0, 0], ["Pd", "1b", 0.5, 0.5, 0], ["Pd", "2g", 0, 0.5, 0.6278], ["As", "1c", 0.5, 0.5, 0.5], ["P", "1d", 0, 0, 0.5], ["P", "2g", 0, 0.5, 0.8714]]}}, "notes_on_the_results": {"notes": ["Through its 2 As and 6 P, Sr shares faces with 4 Sr and 5 Pd, edges with 4 Sr and 4 Pd, and corners with 4 Sr and 12 Pd. Through their 4 P, Pd1 and Pd2 each share edges with 4 Sr and 4 Pd, and corners with 8 Sr and 8 Pd (Pd–P–Pd 120°). Through its 2 As and 3 P, Pd3 shares faces with 5 Sr, edges with 4 Pd, and corners with 4 Sr and 8 Pd (Pd–P/As–Pd 120 to 121°).", "The formation energy is relative to fcc Sr (ferromagnetic in r²SCAN, unlike the real metal; the moments lower that metal by about 8 meV per Sr atom), fcc Pd (ferromagnetic in r²SCAN, unlike the real metal; the moments lower that metal by about 10 meV per Pd atom), black As (not its usual form) and black P (measured enthalpies usually start from red P or else from white P, which lies higher).", "No lower state came from starting with parallel or opposed spins."]}, "run_times": {"relaxation_and_ground_state": ["The learned potential PET-MAD, first guess at the structure, which DFT may not use (10 atoms): 13 s on 4 vCPUs (Intel Xeon).", "r²SCAN single point, 9 runs (10 atoms): from 10 s (196 k-points, light settings) to 24 s (486 k-points) on 4 vCPUs (AMD EPYC), summing to 2.6 min.", "r²SCAN single point, 3 runs (20 atoms, spin-polarised, light settings): from 22 s (96 k-points) to 28 s (128 k-points) on 16 vCPUs (AMD EPYC), summing to 78 s.", "r²SCAN relaxation (10 atoms, 196 k-points, 5 steps): 23 s on 4 vCPUs (AMD EPYC).", "r²SCAN single point with band energies (10 atoms, 256 k-points, bands at 126 k-points): 15 s on 16 vCPUs (AMD EPYC).", "Together these used 38 vCPU-minutes."]}}